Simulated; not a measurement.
{"formula": "UVN2", "space_group": "Pnma", "property": "Bader charges", "method": {"name": "r²SCAN, with Bader's analysis of the density", "program": "our DFT code", "known_error": "In our tests on over 100 crystals, our DFT code's and VASP's mean charges of an element differed by 0.01 e in the median, and by about 0.3 e at most, in perchlorates, where our DFT code's match a calculation with all the electrons."}, "notes": ["Sites are numbered by element in the order of the structure's list, and are given only where an element's atoms differ by 0.05 e or more.", "A Bader charge is not an oxidation state: in a salt it's usually smaller, and in an alloy it also counts how the atoms share the space.", "Our own script averages the atoms' charges, and gives any maximum of the density on a bond between two like atoms of a non-metal or metalloid to those atoms.", "Electrons between the atoms, as in an electride, count as an atom's unless the density has a maximum there.", "The values leave out spin–orbit coupling.", "The remaining notes are on the crystal's structure and ground state.", "A partly filled 5f shell has several states in r²SCAN, and a calculation can end in one that is up to 0.1 eV per atom above the lowest, with another gap and another ranking of the magnetic orders. In our tests, r²SCAN's volumes for metals with moments on uranium ran from 4% too small to 7% too large. In our tests against measurement, r²SCAN bound U₂N₃ too strongly, by 0.12 to 0.15 eV per atom, though it had UN's formation energy right.", "DFT can miss strong correlation in the 5f bands of uranium, so the real states at the Fermi level may be quite different.", "r²SCAN can give a metal moments that are too large, or that the real one lacks, and can choose the wrong order."], "caution": "The crystal's structure or ground state is in some doubt; see the notes after the results.", "structure": {"cell": {"a": 5.499, "b": 3.142, "c": 10.695}, "sites": [["U", "4c", 0.0757, 0.25, 0.1444], ["V", "4c", 0.4301, 0.25, 0.9024], ["N", "4c", 0.1699, 0.25, 0.7534], ["N", "4c", 0.2408, 0.25, 0.4919]], "relaxed_in": "r²SCAN", "starting_structure": "a measured one from the Crystallography Open Database"}, "values": {"mean_charges_e": {"U": 1.97, "V": 1.38, "N": -1.68}, "charges_of_unlike_sites_e": {"N1": -1.64, "N2": -1.71}, "mean_basin_volumes_Å3": {"U": 15.8, "V": 9.3, "N": 10.5}}, "ground_state": {"method": "r²SCAN", "program": "our DFT code", "energy_above_hull_meV_per_atom": 0, "magnetic_order": "antiferromagnetic", "kind_of_order_is_decided_in_this_method": false}, "notes_on_the_results": {"notes": ["The remaining notes are on the crystal's structure and ground state.", "The ground state's moments on uranium are the spins alone, without the orbital moments that spin–orbit coupling brings. The real moments on uranium, and their order, may be quite different, and in many such metals they vanish.", "The magnetic order is undecided, since the lowest states are too close to rank with confidence."]}, "run_times": {"this_property": ["Our DFT code, r²SCAN single point with Bader charges (16 atoms, 504 k-points, spin-polarised): 4.3 min on 16 vCPUs (AMD EPYC)."]}}